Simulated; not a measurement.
{"formula": "RbPtTeO6", "space_group": "P312", "property": "magnetic ordering temperature, exchange couplings and magnons", "method": {"name": "r²SCAN linear response, with a classical Monte Carlo", "program": "The DFT code and UppASD 6.0.2"}, "notes": ["These values belong to the calculated collinear order, which may well not be the real one, and another order would have others.", "The spins are turned slightly, with all the electrons free to relax, and the energy is mapped on E = −Σ J e·e over pairs of unit vectors, so a positive J favours parallel spins.", "The Curie–Weiss temperature is much rougher than an ordering temperature, and can have the wrong sign where couplings compete.", "A coupling's neighbours are the number of such pairs that an atom of its first site has, on average.", "The values leave out spin–orbit coupling.", "The remaining notes are on the crystal's structure and ground state.", "The ground state's two gaps alone don't show whether spin–orbit coupling has inverted the bands.", "Without a U, r²SCAN can turn an insulating oxide or halide with moments into a metal.", "r²SCAN can give a metal moments that are too large, or that the real one lacks, and can choose the wrong order."], "caution": "Some of these results are doubtful; see the notes after them.", "structure": {"cell": {"a": 5.213, "c": 6.41}, "sites": [["Rb", "1a", 0, 0, 0], ["Pt", "1d", "1/3", "2/3", 0.5], ["Te", "1f", "2/3", "1/3", 0.5], ["O", "6l", 0.3783, 0.0047, 0.6696]], "relaxed_in": "r²SCAN", "starting_structure": "a calculated one from the Alexandria database"}, "values": {"curie_temperature_K": 20, "mean_field_temperature_K": 36, "curie_weiss_temperature_K": 36, "model_keeps_the_order": true, "magnon_bandwidth_meV": 50, "spin_wave_stiffness_meV_Å2": 21, "exchange_stiffness_pJ_per_m": 0.06, "mean_spins_with_what_they_induce_μB": {"Pt": 1.0}, "chief_couplings": [{"pair": "Pt–Pt", "distance_Å": 5.21, "neighbours": 4, "J_meV": 2.94}, {"pair": "Pt–Pt", "distance_Å": 5.21, "neighbours": 2, "J_meV": -1.46}, {"pair": "Pt–Pt", "distance_Å": 8.26, "neighbours": 12, "J_meV": 0.0}, {"pair": "Pt–Pt", "distance_Å": 9.03, "neighbours": 4, "J_meV": 0.15}, {"pair": "Pt–Pt", "distance_Å": 9.03, "neighbours": 2, "J_meV": 0.02}]}, "ground_state": {"method": "r²SCAN", "program": "dft", "energy_above_hull_meV_per_atom": 40, "magnetic_order": "ferromagnetic", "kind_of_order_is_decided_in_this_method": false}, "notes_on_the_results": {"notes": ["An oxide or a halide without a gap is often a false metal, whose couplings can be far from the real crystal's.", "In this calculation it is a metal. The moment on O (0.20 μB) counts as induced, and not as a spin. Induced moments are by Hirshfeld's partitioning.", "All of one atom's couplings add up to: Pt +9.36 meV. The model fades them out between 12 and 24 Å, and each sum is of the faded ones, though the chief couplings are given whole. Pairs that the crystal's symmetry relates have different couplings in this order, which no Heisenberg model on a rigid lattice would give. One cause may be that the order strains the cell, so that the pairs' lengths differ from those listed by up to 0.12 Å. The couplings are therefore averaged for all but the magnons, and then add up to: Pt +9.36 meV.", "In the model this order is stable against every small turn, so no spiral, canting or other order lies lower.", "In one direction its order has next to no stiffness, since its layers or chains are hardly coupled or since couplings cancel, and a lone layer or chain of such spins never quite orders. So the Monte Carlo's figure is only an estimate: the temperature at which the order spreads across the finite sample that was simulated, or across one of its layers. Whether and where the real crystal orders would depend on its anisotropy and on quantum fluctuations, which are left out.", "The magnons are from linear spin-wave theory without anisotropy. Their stiffness is the geometric mean of three principal values that run from 1.7 to 250 meV Å². The higher magnons would be broadened by the electrons' spin flips. The model holds these small moments at a fixed size, so its magnons may be far off.", "The response is on a k-mesh of 600 points, with a smearing of 0.1 eV. The DFT code warned that this smearing is too wide for a gap on that mesh, so the couplings may be far from those at 0 K.", "Moments this small change their size as they turn, which the model leaves out, so the temperatures may be wrong by a factor of two or more.", "A metal's distant couplings converge slowly. In our test on 142 metals of up to 16 atoms, by the force theorem, a k-mesh 1.5 times as fine, with the couplings faded out by 36 Å, changed the mean-field temperature by a median 1%. It changed those stiffnesses and magnon speeds that we would give as values by a median 3%, and one in ten by over 14%, and it reversed the order's stability against small turns in 9 of the metals.", "The remaining notes are on the crystal's structure and ground state.", "The magnetic order is undecided, since the lowest states are too close to rank with confidence.", "A distortion to a lower symmetry strains the crystal by up to 1.7% and shifts atoms by up to 0.04 Å, which is averaged out in the structure that is given."]}, "run_times": {"this_property": ["r²SCAN single point (9 atoms, 96 k-points, spin-polarised, light settings): 22 s on 4 vCPUs (Intel Xeon).", "r²SCAN single point with exchange couplings (9 atoms, 600 k-points, spin-polarised): 17 min on 8 vCPUs (Intel Xeon).", "UppASD, classical Heisenberg Monte Carlo temperature scan with the model's ground state and spin waves (1 spin and 199 couplings per cell, supercells of some thousands of spins): 3.5 min on 2 vCPUs (Intel Xeon).", "Together these used 2.5 vCPU-hours."]}}